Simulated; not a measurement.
{"conductor": "Mo (bcc)", "grain_boundary": "asymmetric 61.9° boundary (1 -5 5)/(-7 -1 1) (Σ17)", "guest": "C", "series": ["One C atom in each repeat of the asymmetric 61.9° boundary (1 -5 5)/(-7 -1 1) (Σ17) of Mo (bcc)"], "method_of_the_energies": "Plane-wave PAW DFT in our DFT code, at 0 K, without vibrations or spin–orbit coupling. The periodic cell has 276 atoms, and two boundaries about 15 Å apart, which an inversion makes alike. r²SCAN relaxed its atoms (to 0.015 eV/Å, on a coarser mesh, and without the program's test for saddles) and its third vector. The energies are single points on a mesh of 14 k-points in the whole zone, in a single layer along the normal, with a Gaussian smearing of 0.15 eV extrapolated to none, and with the search for lower electronic states on. Those in PBEsol and RPBE are on r²SCAN's structures, scaled evenly to each method's own bulk volume. The plane waves fade out smoothly around 540 eV in r²SCAN, 510 eV in PBEsol and 510 eV in RPBE. The segregation energy is the cost of moving the guest to the boundary from the perfect crystal, so a negative one favours the boundary. In the perfect crystal the guest has the lowest of 2 forms that r²SCAN relaxed, in holes that a learned potential proposed or in an atom's place. That cell is fixed, and has 144 sites and 64 k-points. Any of the host's atoms that are gained or lost count at the bulk's energy. The clean boundary has the same cutoffs and k-points.", "method_of_the_resistance": "Landauer transmission at zero bias between two semi-infinite perfect crystals, from plane-wave PAW DFT in our DFT code, in r²SCAN, PBEsol and LAK (the meta-GGA of Lebeda, Aschebrock and Kümmel), all on one structure. The junction's potential comes from a slab of 411 atoms, with about 15 Å or more of each crystal, k-points that span 38 Å or more, a Gaussian smearing of 0.1 eV and no search for lower electronic states. Each crystal's potential comes from a bulk run of its own. The plane waves fade out smoothly around 540 eV in r²SCAN, 510 eV in PBEsol and 570 eV in LAK. The conductance per area, G, is averaged over the electrons' energies at 300 K, with the atoms at rest, and is summed over 38 inequivalent k-points in r²SCAN, on a fixed mesh of 12×6. With G₁ and G₂ the perfect crystals' ballistic conductances, the specific resistance is 1/G − (1/G₁ + 1/G₂)/2, a formula that takes the arriving electrons' directions to be randomised. 1 fΩ m² is 10⁻¹⁵ Ω m². The junction is one boundary of the periodic cell, cut midway to the next on each side, and not relaxed again. The program's second, refined self-consistent run was left out.", "structure_found_by": "The clean boundary is the lowest that r²SCAN relaxed after a search on learned potentials. The learned potential PET-MAD relaxed one C atom in each of 236 of the boundary's holes, which gave 64 unlike sites that lie within 4 Å of its plane and beside a disturbed atom. This series takes that potential's three lowest, and others spread evenly over its ranks. This one was number 27 from the lowest, and r²SCAN relaxed it, with no annealing. The guests repeat with the cell.", "tests": "For three lone O and C atoms at such boundaries in Ru and Cu, finer meshes at the boundary changed the segregation energy by at most 0.025 eV (2.5%). A finer sum over k-points, with 15 Å of each crystal in place of 11, changed the added resistance by at most 3% of itself. Thicker grains weren't tested with a guest. Without one, grains about 1.7 times as thick changed the resistance by 7% in MoSi2, by 4% in Cu and by under 2% in seven other conductors. On 15 ordered grain boundaries in 11 conductors, 25 Å of each crystal in the slab changed the resistance by at most 0.5%. As a second code, SIESTA with TBtrans repeated 21 of our smaller general boundaries and faults in PBEsol, on the same structures and by the same formula. Of those, 9 had guests, and all were drawn at random. Our DFT code's whole resistance differed from SIESTA's by a median 0.9%, and by at most 19%.", "lab_check": "We found no usable measurement of what a known amount of an impurity adds to a boundary's resistance. On elemental metals' clean boundaries this method missed its lab check, as in earlier studies, since real polycrystals resisted up to several times as much. These energies haven't been compared with measurements.", "geometry": {"chosen": "At random, from the boundaries with unlike planes on the two sides that fit a small periodic cell, are turned by over 15° and lie over 10° from a symmetric one, leaving out those near Σ3 to Σ11. It stands for a general boundary, but isn't a draw from a real film's.", "lower grain": {"plane": "(1 -5 5)", "along_x": "[0 -1 -1]"}, "upper grain": {"plane": "(-7 -1 1)", "along_x": "[0 -1 -1]"}, "disorientation_deg": 61.9, "that_smallest_equivalent_rotation's_axis_from_the_boundary's_normal_deg": 37, "sigma": 17, "largest_strain_of_either_grain_in_the_plane_percent": 0.0, "r²SCAN_lattice_constants_A": [3.151, 3.151, 3.151]}, "guests_per_nm2": 0.71, "segregation_energy_eV": {"r²SCAN": -0.93, "PBEsol": -0.93, "RPBE": -0.81}, "resistance": {"r²SCAN": {"specific_resistance_fOhm_m2": 0.941, "conductance_per_fOhm_m2": 0.5642, "perfect_crystal's_ballistic_conductance_per_fOhm_m2": {"lower grain": 1.17, "upper grain": 1.24}, "percent_of_channels_reflected": {"lower grain": 51.8, "upper grain": 54.4}, "percent_that_must_reflect_for_want_of_a_channel_at_the_same_wavevector_of_this_cell": {"lower grain": 4.0, "upper grain": 9.0}, "change_in_the_resistance_on_every_other_k_point_percent": -0.1}, "PBEsol": {"specific_resistance_fOhm_m2": 0.896, "conductance_per_fOhm_m2": 0.5883, "perfect_crystal's_ballistic_conductance_per_fOhm_m2": {"lower grain": 1.21, "upper grain": 1.28}, "percent_of_channels_reflected": {"lower grain": 51.5, "upper grain": 53.9}, "percent_that_must_reflect_for_want_of_a_channel_at_the_same_wavevector_of_this_cell": {"lower grain": 4.0, "upper grain": 9.0}, "change_in_the_resistance_on_every_other_k_point_percent": -0.2}, "LAK": {"specific_resistance_fOhm_m2": 1.0, "conductance_per_fOhm_m2": 0.5373, "perfect_crystal's_ballistic_conductance_per_fOhm_m2": {"lower grain": 1.13, "upper grain": 1.2}, "percent_of_channels_reflected": {"lower grain": 52.5, "upper grain": 55.2}, "percent_that_must_reflect_for_want_of_a_channel_at_the_same_wavevector_of_this_cell": {"lower grain": 4.0, "upper grain": 10.0}, "change_in_the_resistance_on_every_other_k_point_percent": 0.6}}, "its_range_across_methods_as_percent_of_their_mean": 11.2, "resistivity_that_one_such_boundary_across_a_line_every_10_nm_would_add_uOhm_cm": {"r²SCAN": 9.41, "PBEsol": 8.96, "LAK": 10.0}, "the_clean_boundary": {"r²SCAN_energy_J_m2": 1.98, "specific_resistance_fOhm_m2": {"r²SCAN": 0.952, "PBEsol": 0.899, "LAK": 1.02}}, "added_resistance": {"fOhm_m2": {"r²SCAN": -0.011, "PBEsol": -0.003, "LAK": -0.023}, "as_percent_of_the_clean": {"r²SCAN": -1.2, "PBEsol": -0.3, "LAK": -2.2}, "agreement": "It's within our margin of 1.5% in some of the methods.", "fOhm_m2_on_every_other_k_point": {"r²SCAN": -0.013, "PBEsol": -0.002, "LAK": -0.031}}, "the_boundary": {"about": "In r²SCAN, against the perfect crystal with as many atoms. An atom is disturbed if its dozen or so nearest neighbours lie, as a root mean square, over 0.27 Å from their places on either side. Those counts, the distances and the holes are of the host's atoms alone. A guest's neighbours reach to 1.25 times its shortest bond to another element, allowing for the atoms' sizes.", "guests": [{"height_over_the_boundary's_plane_A": 0.6, "neighbours_A": [["Mo", 2.04], ["Mo", 2.05], ["Mo", 2.32], ["Mo", 2.35], ["Mo", 2.39], ["Mo", 2.42]], "Voronoi_volume_A3": 11.8, "Bader_charge_e": -1.39}], "the_guest_in_the_bulk": {"sort": "an added atom", "neighbours_A": [["Mo", 1.95], ["Mo", 1.95], ["Mo", 2.18], ["Mo", 2.18], ["Mo", 2.18], ["Mo", 2.18]], "Voronoi_volume_A3": 9.2, "Bader_charge_e": -1.56}, "farthest_that_a_host_atom_moved_A": 0.77, "with_the_guests": {"repeat's_area_A2": 141.8, "excess_volume_A3_per_A2": 0.28, "disturbed_atoms_per_nm2": 29.6, "thickness_of_their_layer_A": 5.3, "change_in_pairs_within_3.8_A_per_nm2": {"Mo–Mo": -11.3}, "shortest_distances_A": {"Mo–Mo": {"here": 2.41, "in_the_bulk": 2.73}}, "roomiest_hole's_distance_to_its_atoms_A": {"here": 2.22, "in_the_bulk": 1.76}}, "clean": {"repeat's_area_A2": 141.8, "excess_volume_A3_per_A2": 0.24, "disturbed_atoms_per_nm2": 29.6, "thickness_of_their_layer_A": 5.2, "change_in_pairs_within_3.8_A_per_nm2": {"Mo–Mo": -5.6}, "shortest_distances_A": {"Mo–Mo": {"here": 2.39, "in_the_bulk": 2.73}}, "roomiest_hole's_distance_to_its_atoms_A": {"here": 2.19, "in_the_bulk": 1.76}}}, "structure": {"repeat_in_the_plane_A": [[8.9117, 0.0, 0.0], [2.2279, 15.9106, 0.0]], "lower_crystal": {"fills_the_heights_below_A": -0.11, "vectors_A": [[-4.4558, 0.0, 0.0], [-2.2279, -15.9106, 0.0], [2.2279, 1.5599, 0.2206]], "atoms_A": [["Mo", 7.798, 7.955, 0.0]]}, "atoms_between_A": [["Mo", 3.341, 7.955, -0.001], ["Mo", 7.798, 7.956, 0.001], ["Mo", 5.569, 9.509, 0.216], ["Mo", 10.025, 9.509, 0.216], ["Mo", 3.342, 11.063, 0.431], ["Mo", 7.8, 11.065, 0.432], ["Mo", 5.569, 12.622, 0.655], ["Mo", 10.027, 12.621, 0.655], ["Mo", 7.799, 14.183, 0.871], ["Mo", 3.342, 14.183, 0.874], ["Mo", 10.028, 15.755, 1.086], ["Mo", 5.571, 15.757, 1.086], ["Mo", 5.573, 1.424, 1.308], ["Mo", 1.116, 1.421, 1.309], ["Mo", 7.798, 2.989, 1.54], ["Mo", 3.341, 2.991, 1.541], ["Mo", 5.568, 4.548, 1.785], ["Mo", 1.111, 4.545, 1.788], ["Mo", 7.797, 6.087, 2.02], ["Mo", 3.339, 6.089, 2.022], ["Mo", 5.566, 7.638, 2.24], ["Mo", 1.113, 7.637, 2.241], ["Mo", 7.795, 9.193, 2.429], ["Mo", 3.34, 9.194, 2.43], ["Mo", 5.57, 10.749, 2.646], ["Mo", 10.024, 10.75, 2.647], ["Mo", 7.796, 12.303, 2.864], ["Mo", 3.345, 12.306, 2.867], ["Mo", 5.576, 13.865, 3.063], ["Mo", 10.029, 13.87, 3.067], ["Mo", 7.801, 15.449, 3.252], ["Mo", 3.35, 15.449, 3.254], ["Mo", 3.347, 1.121, 3.471], ["Mo", 7.808, 1.12, 3.473], ["Mo", 5.569, 2.697, 3.735], ["Mo", 1.119, 2.694, 3.738], ["Mo", 3.339, 4.246, 4.02], ["Mo", 7.794, 4.247, 4.02], ["Mo", 5.563, 5.783, 4.297], ["Mo", 1.108, 5.78, 4.3], ["Mo", 7.791, 7.305, 4.454], ["Mo", 3.336, 7.305, 4.458], ["Mo", 10.021, 8.879, 4.639], ["Mo", 5.564, 8.879, 4.639], ["Mo", 7.794, 10.461, 4.841], ["Mo", 3.339, 10.461, 4.842], ["Mo", 10.028, 12.01, 5.1], ["Mo", 5.564, 12.01, 5.111], ["Mo", 3.349, 13.561, 5.27], ["Mo", 7.805, 13.562, 5.278], ["Mo", 10.039, 15.134, 5.388], ["Mo", 5.582, 15.129, 5.391], ["Mo", 5.581, 0.819, 5.585], ["Mo", 1.144, 0.815, 5.608], ["Mo", 7.803, 2.413, 5.895], ["Mo", 3.341, 2.402, 5.906], ["Mo", 5.551, 3.93, 6.269], ["Mo", 1.112, 3.927, 6.273], ["Mo", 7.778, 5.461, 6.621], ["Mo", 3.323, 5.459, 6.624], ["Mo", 7.79, 8.479, 6.667], ["Mo", 3.332, 8.484, 6.674], ["Mo", 1.102, 6.971, 6.888], ["Mo", 5.554, 6.967, 6.892], ["Mo", 5.555, 10.101, 7.053], ["Mo", 10.013, 10.107, 7.054], ["Mo", 7.789, 11.7, 7.333], ["Mo", 3.335, 11.733, 7.361], ["Mo", 10.039, 13.342, 7.515], ["Mo", 5.559, 13.344, 7.535], ["Mo", 7.849, 14.918, 7.544], ["Mo", 3.319, 14.931, 7.557], ["Mo", 7.803, 0.543, 7.641], ["Mo", 3.4, 0.4, 7.658], ["Mo", 5.579, 1.961, 8.008], ["Mo", 1.133, 1.933, 8.05], ["Mo", 7.769, 3.472, 8.483], ["Mo", 3.316, 3.413, 8.508], ["Mo", 1.064, 5.006, 8.883], ["Mo", 5.518, 5.011, 8.895], ["Mo", 7.754, 9.378, 8.906], ["Mo", 3.297, 9.393, 8.91], ["Mo", 5.534, 11.428, 9.302], ["Mo", 10.003, 11.427, 9.313], ["C", 6.471, 14.919, 9.412], ["Mo", 3.278, 6.699, 9.46], ["Mo", 7.74, 6.704, 9.47], ["Mo", 7.865, 13.42, 9.584], ["Mo", 3.263, 13.574, 9.648], ["Mo", 9.943, 15.86, 10.045], ["Mo", 2.897, 0.39, 10.066], ["Mo", 5.509, 8.931, 10.216], ["Mo", 9.971, 8.926, 10.222], ["Mo", 5.46, 2.396, 10.478], ["Mo", 0.967, 2.469, 10.492], ["Mo", 3.3, 11.215, 10.751], ["Mo", 7.732, 11.155, 10.771], ["Mo", 3.241, 4.474, 10.89], ["Mo", 7.706, 4.45, 10.894], ["Mo", 5.509, 13.492, 11.013], ["Mo", 9.964, 13.398, 11.145], ["Mo", 5.488, 6.553, 11.244], ["Mo", 1.024, 6.557, 11.246], ["Mo", 7.657, 15.669, 11.378], ["Mo", 3.179, 15.633, 11.564], ["Mo", 3.264, 8.695, 11.789], ["Mo", 7.717, 8.685, 11.797], ["Mo", 7.665, 1.923, 11.931], ["Mo", 3.22, 2.004, 12.004], ["Mo", 5.486, 10.904, 12.261], ["Mo", 9.953, 10.889, 12.272], ["Mo", 5.469, 4.129, 12.369], ["Mo", 1.003, 4.148, 12.411], ["Mo", 7.709, 13.128, 12.653], ["Mo", 3.261, 13.115, 12.699], ["Mo", 3.248, 6.285, 12.799], ["Mo", 7.702, 6.282, 12.801], ["Mo", 5.46, 15.338, 13.058], ["Mo", 9.906, 15.317, 13.102], ["Mo", 5.483, 8.432, 13.29], ["Mo", 9.936, 8.43, 13.3], ["Mo", 5.465, 1.591, 13.494], ["Mo", 0.99, 1.603, 13.522], ["Mo", 3.26, 10.617, 13.772], ["Mo", 7.709, 10.618, 13.779], ["Mo", 7.688, 3.777, 13.942], ["Mo", 3.24, 3.795, 13.962], ["Mo", 5.481, 12.832, 14.16], ["Mo", 9.931, 12.821, 14.204], ["Mo", 5.473, 5.968, 14.386], ["Mo", 1.014, 5.967, 14.395], ["Mo", 7.692, 15.023, 14.558], ["Mo", 3.242, 15.009, 14.617], ["Mo", 3.25, 8.132, 14.867], ["Mo", 7.705, 8.134, 14.869], ["Mo", 3.232, 1.293, 15.022], ["Mo", 7.684, 1.283, 15.024], ["Mo", 5.484, 10.315, 15.309], ["Mo", 9.934, 10.313, 15.326]], "upper_crystal": {"fills_the_heights_above_A": 15.389, "vectors_A": [[-4.4558, 0.0, 0.0], [2.228, -15.9106, 0.0], [0.0, -6.8634, 0.2206]], "atoms_A": [["Mo", 9.925, 10.33, 15.279]]}}, "run_times": ["relaxations of the guest in the boundary's holes, on the learned potential PET-MAD (276 atoms): 511 s on 32 vCPUs (Intel Xeon).", "r²SCAN relaxation of the boundary with its guest, in our DFT code (276 atoms): 26 s on one H200.", "r²SCAN single points of the grains' perfect crystals, in our DFT code (1 atoms): 9 s on one H200.", "r²SCAN relaxation of the clean boundary, in our DFT code (274 atoms): 12 s on one H200.", "relaxations of the guest in the perfect crystal's holes, on the learned potential PET-MAD (145 atoms): 44 s on 32 vCPUs (AMD EPYC).", "r²SCAN relaxation of the guest in the perfect crystal, in our DFT code, 2 runs (144 to 145 atoms): 14 to 24 s each on one H200.", "r²SCAN single point of the perfect supercell, in our DFT code, 2 runs (144 atoms): 8 to 79 s each on one H200.", "r²SCAN single point of the guest in the perfect crystal, in our DFT code (145 atoms): 89 s on one H200.", "PBEsol relaxation of the bulk, in our DFT code (1 atoms): 7 s on 16 vCPUs (AMD EPYC).", "PBEsol single point of the guest in the perfect crystal, in our DFT code (145 atoms): 55 s on one H200.", "PBEsol single point of the perfect supercell, in our DFT code (144 atoms): 38 s on one H200.", "RPBE relaxation of the bulk, in our DFT code (1 atoms): 9 s on 16 vCPUs (AMD EPYC).", "RPBE single point of the guest in the perfect crystal, in our DFT code (145 atoms): 60 s on one H100.", "RPBE single point of the perfect supercell, in our DFT code (144 atoms): 38 s on one H200.", "r²SCAN single point of the bicrystal with its guests, in our DFT code (276 atoms): 159 s on one H200.", "r²SCAN single points of the grains' perfect crystals, in our DFT code (1 atoms): 15 s on one H100.", "PBEsol single point of the bicrystal with its guests, in our DFT code (276 atoms): 76 s on one H200.", "PBEsol single points of the grains' perfect crystals, in our DFT code (1 atoms): 26 s on one H200.", "RPBE single point of the bicrystal with its guests, in our DFT code (276 atoms): 82 s on one H200.", "RPBE single points of the grains' perfect crystals, in our DFT code (1 atoms): 10 s on one H200.", "r²SCAN single point of the bicrystal, in our DFT code (274 atoms): 152 s on one H200.", "PBEsol single point of the bicrystal, in our DFT code (274 atoms): 77 s on one H200.", "RPBE single point of the bicrystal, in our DFT code (274 atoms): 82 s on one H200.", "r²SCAN transmission in our DFT code, 2 runs (410 to 411 atoms): 493 to 498 s each on one H200.", "PBEsol transmission in our DFT code, 2 runs (410 to 411 atoms): 430 to 439 s each on one H200.", "LAK transmission in our DFT code, 2 runs (410 to 411 atoms): 513 to 524 s each on one H200.", "r²SCAN relaxation of the boundary with its guests taken out again, in our DFT code (274 atoms): 34 s on one H200."]}